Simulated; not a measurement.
{"film": "amorphous In–Zn oxide (In:Zn = 5:1)", "defect": "two H in an oxygen vacancy", "method": "Plane-wave PAW DFT in VASP 6.6.1, with the potentials In_d, Ga_d_GW, Zn, O and H, at 450 eV, in a periodic amorphous cell of about 72 metal atoms, made self-consistent at the one k-point (¼, ¼, ¼). Each run begins with a rough one in PBEsol, which in a charged cell gives a BRMIX warning, as it starts from neutral atoms. Every run is a single point at a structure that r²SCAN relaxed in our DFT code, in a cell that a learned potential had quenched. A defect's structure is a minimum from a search about one site. It needn't be the lowest there, nor its charge the stable one. The cell has one defect for about 100 O, and a uniform background cancels any charge. Its O are matched to the perfect film's by the least movement, which also names any vacant site, and a distance from the defect is from the nearest of that site and its H. r²SCAN and LAK are meta-GGAs, and HSE06 is a screened hybrid. A quadrupole coupling, as NMR sees it, is C_Q = eQV_zz/h, where V_zz is the largest principal value in size of the electric field gradient at the nucleus, with the atoms at rest and no spin. η is that tensor's asymmetry, from 0 to 1, and near 1 the sign of C_Q means little. Q is 2.85783 for ²H, −25.58 for ¹⁷O, 772 for ¹¹⁵In, 107 for ⁷¹Ga and 122 for ⁶⁷Zn, in mb (Pyykkö, Mol. Phys. 116, 1328, 2018), the last good to 8%. The cores are frozen, so their polarisation is left out. The atoms described are any H, any hydroxyl's O, the nearest metal to any H on metal and, where electrons are trapped, the nearby metal or pair of metals whose spheres gain most s electrons in r²SCAN. Beside an H, those must also match the metals that hold the electrons in our DFT code. If that leaves no O or no metal, the most changed one is added, which is that within 4 Å whose 1s level the defect moves most, up or down. In, Ga and Zn count as bonded to O within 2.65, 2.35 and 2.5 Å, and to H within 2.45, 2.2 and 2.25, and H to O within 1.3.", "film's_making": "The film is modelled by 7 cubic, periodic and stoichiometric cells of 174 atoms, with no surface and no hydrogen of their own. A learned potential cooled each from a melt, at 30 K/ps from 1,900 to 700 K, at no pressure. Most compositions were cooled more slowly, but those like this one then tend to crystallise. 1 more of this film's cells was dropped for beginning to crystallise. r²SCAN relaxed the cells to zero pressure, though a cube keeps a shear stress of about 1 GPa, and aged them: it put a vacancy (neutral, and +2) or a proton at each O, or a hydride beside each metal atom, relaxed, undid that and relaxed again, and kept any form that was over 0.04 eV lower with no O–O or metal–metal bond. A wider search can still find lower ones. A sputtered or ALD film isn't made so, and its structure may differ.", "known_errors": "Against PySCF's r²SCAN with all electrons in 11 small molecules, the gradients at In, Ga and Zn were on average 10 to 12% too small with the usual potentials, and 2 to 4% with semicore ones, which free the next s and p shells. With either they were about 4% too small at O, and 3% too large at H. In four cells of amorphous InGaZnO₄, semicore potentials raised In's by 10%, Ga's by 9% and Zn's by 4%. No value here is corrected for that. In five defects' cells with the usual potentials, a cutoff of 600 eV or four k-points moved an element's in r²SCAN by under 1% on average. No larger cell was tried, and no second code has repeated a film.", "lab_check": "Against seven measured couplings of Zn, Ga and O in crystalline oxides and hydroxides, r²SCAN's median miss was 20%, which misses our bar of 15%, LAK's 20% and HSE06's 18%. r²SCAN's were 20 to 26% too small at three Ga, 43% at the one Zn, and up to 17% too large at three O. With semicore potentials, which we tried afterwards, its median miss was 18%. We found none at In or H, or in a film.", "series": "Quadrupole couplings: pairs of H in oxygen vacancies in amorphous In–Zn oxide (In:Zn = 5:1)", "cell": {"name": "cell 2, site 81", "atoms_with_no_defect": "In60 Zn12 O102", "side_Å": 13.31, "film's_density_g/cm³": 6.63}, "charge": "+2", "hydrogen_is": "one H on metal and a hydroxyl", "metals_about_the_vacant_site_in_the_perfect_film": "In3", "atoms_within_4_Å_of_the_defect_or_described_below,_by_their_numbers_in_this_cell,_xyz_in_Å": "the vacant site: -0.11 0.33 -0.16; H 173: 0.00 0.00 0.00; H 174: -1.75 2.08 -2.47; O 96: -2.47 1.41 -2.37; O 137: -0.83 3.60 -2.90; In 57: -0.68 -0.31 1.77; In 30: 1.19 -0.79 -1.35; In 45: 1.40 1.81 0.69; In 23: -4.11 2.87 -1.87; In 2: -1.70 -0.07 -3.87; In 17: -0.66 3.87 -0.84; O 151: -0.52 2.71 0.95; O 152: 2.64 0.27 -0.26; O 131: -2.47 -1.00 0.83; O 157: -2.70 3.66 -0.36; O 134: 0.96 0.84 2.51; O 119: 0.31 -0.08 -3.06; O 92: 0.91 -2.79 -0.79; O 88: -3.55 4.41 -3.27; In 0: -1.80 4.60 -4.48; O 144: 1.42 3.06 -1.19; In 47: -3.30 -0.42 -0.96; Zn 69: 1.08 3.79 -3.03; O 159: -1.15 1.25 -5.68; O 140: -2.01 -1.50 -2.27; O 98: -0.52 -2.19 2.56; O 162: -4.23 1.36 -0.18; O 142: -3.61 0.10 -4.68; In 4: 0.71 -3.23 1.25; O 110: -1.89 0.98 2.84; In 40: -3.02 2.42 1.54; O 85: 2.49 -2.38 2.03", "about_this_form": ["The film doesn't go back once this defect is undone, so its changes include a lasting rearrangement."], "nuclei": [{"nucleus": "²H of atom 173", "is": "an H on metal", "neighbours_(and_how_many_O_each_metal_has)": "In at 1.92 Å (4 O), In at 1.97 Å (4 O), In at 2.39 Å (5 O); nearest O at 2.66 and 2.79 Å", "C_Q_MHz": {"r²SCAN": 0.05, "LAK": 0.052, "HSE06": 0.052}, "η": {"r²SCAN": 0.19, "LAK": 0.19, "HSE06": 0.19}}, {"nucleus": "²H of atom 174", "is": "a hydroxyl's H", "neighbours_(and_how_many_O_each_metal_has)": "nearest O at 0.987 and 1.83 Å; its O has In at 2.25 Å (6 O), In at 2.25 Å (6 O), In at 2.45 Å (5 O)", "C_Q_MHz": {"r²SCAN": 0.232, "LAK": 0.231, "HSE06": 0.233}, "η": {"r²SCAN": 0.08, "LAK": 0.08, "HSE06": 0.08}}, {"nucleus": "¹⁷O of atom 96", "is": "a hydroxyl's O", "neighbours_(and_how_many_O_each_metal_has)": "In at 2.25 Å (6 O), In at 2.25 Å (6 O), In at 2.45 Å (5 O); H at 0.987 Å", "from_the_defect_Å": 0.99, "in_the_perfect_film": "In at 2.16 Å (5 O), In at 2.17 Å (5 O), In at 2.24 Å (6 O), In at 2.29 Å (6 O)", "moved_from_there_Å": 0.3, "in_the_perfect_film_in_r²SCAN": {"C_Q_MHz": 1.46, "η": 0.92}, "C_Q_MHz": {"r²SCAN": -5.63, "LAK": -5.83, "HSE06": -5.67}, "η": {"r²SCAN": 0.8, "LAK": 0.68, "HSE06": 0.86}}, {"nucleus": "¹¹⁵In of atom 57", "is": "the nearest metal to an H on metal", "neighbours": "O at 2.05, 2.06, 2.13 and 2.14 Å; H at 1.92 Å; nearest metal Zn at 3.06 Å", "from_the_defect_Å": 1.92, "in_the_perfect_film": "O at 2.06, 2.09, 2.10, 2.14 and 2.16 Å; nearest metal Zn at 3.06 Å", "moved_from_there_Å": 0.12, "in_the_perfect_film_in_r²SCAN": {"C_Q_MHz": -58, "η": 0.2}, "C_Q_MHz": {"r²SCAN": 116, "LAK": 114, "HSE06": 125}, "η": {"r²SCAN": 0.77, "LAK": 0.77, "HSE06": 0.79}}], "other_atoms_within_4_Å": {"columns": "the atom (and its neighbours), its distance from the defect in Å, C_Q in MHz in the perfect film in r²SCAN, the same here in r²SCAN, LAK and HSE06, and η here in r²SCAN", "rows": ["O 137 (In2Zn) 1.83 -5.01 -4.37 -4.08 -4.65 0.28", "In 30 (4 O and 1 H, was 5 O) 1.97 144 152 149 163 0.73", "In 45 (5 O and 1 H, was 6 O) 2.28 -209 156 154 164 0.94", "In 23 (6 O) 2.56 -227 -111 -110 -117 0.54", "In 2 (6 O) 2.57 -211 168 -167 177 1.00", "In 17 (5 O) 2.65 242 255 251 269 0.52", "O 151 (In4) 2.66 2.71 -1.86 -1.70 -2.00 0.32", "O 152 (In3Zn) 2.66 -1.47 1.78 1.58 1.98 0.67", "O 131 (In3) 2.79 5.23 5.51 5.13 5.83 0.17", "O 157 (In4) 2.80 2.05 1.21 1.18 1.26 0.43", "O 134 (In3Zn) 2.82 2.46 3.07 2.82 3.28 0.58", "O 119 (In3Zn) 2.95 -2.41 -3.01 -2.74 -3.21 0.68", "O 92 (In4) 3.04 -1.05 -1.39 -1.21 -1.54 0.31", "O 88 (In3) 3.05 4.15 5.13 4.72 5.44 0.62", "In 0 (5 O) 3.23 161 155 152 161 0.35", "O 144 (In3Zn) 3.29 5.21 3.84 3.57 4.03 0.30", "In 47 (5 O) 3.30 179 358 355 374 0.23", "Zn 69 (4 O) 3.36 -14.5 13.0 13.2 13.1 0.37", "O 159 (In4) 3.37 -3.01 -2.94 -2.71 -3.13 0.38", "O 140 (In3Zn) 3.38 2.23 2.69 2.55 2.85 0.63", "O 98 (In4, was In3) 3.41 4.94 4.52 4.22 4.74 0.38", "O 162 (In4) 3.45 2.83 1.88 1.89 1.91 0.88", "O 142 (In3) 3.50 4.61 4.59 4.09 4.89 0.63", "In 4 (5 O) 3.53 88 86 85 91 0.32", "O 110 (In3Zn) 3.55 -1.68 -0.75 -0.72 -0.82 0.81", "In 40 (7 O, was 6 O) 3.97 -138 114 113 121 0.74", "O 85 (In3Zn) 4.00 -1.82 -1.94 -1.77 -2.11 0.86"]}, "run_times": ["r²SCAN ground state, with core levels and field gradients, in VASP, 2 runs (174 to 175 atoms): 615 to 627 s each on 16 vCPUs (AMD EPYC).", "LAK ground state, with core levels and field gradients, in VASP (175 atoms): 1,003 s on 16 vCPUs (AMD EPYC).", "HSE06 ground state, with core levels and field gradients, in VASP (175 atoms): 3,892 s on 16 vCPUs (AMD EPYC)."]}